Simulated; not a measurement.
{"formula": "HfZrGa", "space_group": "Fmmm", "property": "optical response and colour of a metal", "method": {"name": "r²SCAN", "program": "dft", "known_error": "In our tests on 21 metals, its reflectance near 633 nm missed the measured one by 4 percentage points in the median, but by 19 to 28 in copper, TiN and AuAl₂, and in an earlier test by 38 in VN."}, "notes": ["The spectrum is that of independent particles, without local fields or spin–orbit coupling. The free electrons' damping isn't calculated, but taken as 0.1 eV. The transitions between bands are smeared by 0.1 eV, and their lifetimes, which would smooth peaks and dips, are left out.", "A reflectance is a flat surface's at normal incidence, and the colour is that of its mirror reflection in daylight. They and ε are means over polarisations. The film is free-standing and has that mean ε, and the sunlight is AM1.5G. The sphere is far smaller than the wavelength, and a value for a range is a mean over photon energy. The dip is the lowest clear local minimum from 390 to 750 nm, and its place is only rough.", "The lowest plasmon is taken as the first energy at which ε₁ rises through zero with an ε₂ under 2, or under 5 if that zero is sharp. The strongest peak of energy loss can lie far higher. Over 8 eV ε₁ often grazes zero, so the plasmon can be many eV wide, and another zero could have counted. Its energy hasn't been tested against measurement."], "structure": {"cell": {"a": 5.36, "b": 9.357, "c": 9.537}, "sites": [["Hf", "8i", 0, 0, 0.1556], ["Zr", "8h", 0, 0.348, 0], ["Ga", "8f", 0.25, 0.25, 0.25]], "relaxed_in": "r²SCAN", "starting_structure": "a calculated one from the Alexandria database"}, "values": {"unscreened_plasma_energy_of_free_electrons_eV": 3.95, "least_unscreened_plasma_energy_over_polarisations_eV": 3.09, "polarisation_of_plasmon_and_onset": "along a", "lowest_plasmon_eV": 16.53, "interband_onset_eV": null, "reflectance_percent": {"450 nm": 49, "550 nm": 44, "633 nm": 48, "650 nm": 49}, "permittivity_at_633_nm": {"ε1": 1.0, "ε2": 15}, "dip_in_reflectance": {"wavelength_nm": 540, "reflectance_percent": 44}, "interband_ε2": {"0.5 eV": 66, "0.75 eV": 40, "1 eV": 25, "1.25 eV": 21, "1.5 eV": 16, "2 eV": 14, "3 eV": 13, "5 eV": 7.8}, "colour_CIELAB": {"L*": 73, "a*": 3, "b*": -3, "C*": 5}, "sunlight_absorbed_by_an_opaque_piece_percent": 44, "daylight_through_a_10_nm_film_percent": 31, "width_of_hyperbolic_range_eV": 0.0, "absorption_of_a_small_sphere_in_water_um2_per_um3": {"400 to 700 nm": 17, "700 to 1350 nm": 7.0}, "mean_interband_ε2_from_800_to_2500_nm": 30}, "ground_state": {"method": "r²SCAN", "program": "dft", "energy_above_hull_meV_per_atom": 3, "magnetic_order": "none"}, "notes_on_the_results": {"notes": ["The free electrons' plasma energy is 3.95 eV (5.0 along a, 3.1 along b and 3.5 along c). The plasmon is given for light polarised along a, where the crystal conducts best. That polarisation's ε₁ first rises through zero at 2.13 eV, but with an ε₂ of 10 that is too damped to count as a plasmon. The lowest zero that is sharp, or has little loss, is the plasmon at 16.53 eV.", "Up to 8 eV, the mean ε₂ of the transitions between bands has a local peak of 10 at 5.7 eV. For light polarised along a, the ε₂ of the transitions between bands is already over 1 at 0.3 eV, the lowest energy that is looked at, so no onset is given. A clear window, in which it stays under 1 just above the plasmon, is looked for only where the plasmon lies under 5 eV.", "At 633 nm, by axis, ε is −2.0 + 11i along a, 1.1 + 18i along b and 4.0 + 16i along c. Depending on the polarisation, it reflects 48% along a, 51% along b and 46% along c, a contrast of 5 points.", "The absorption of a small sphere of it in water has no strong, clear peak between 0.5 and 5 eV, but rises to 44 μm² per μm³ by 5 eV. The sphere's plasmon needs ε₁ near −3.5 and a small ε₂.", "From 1.31 eV to 2.13 eV, ε₁ is negative for one polarisation and positive for another, and that is the widest of several such stretches. But to count as hyperbolic it has to be larger in size than ε₂ in both, and no such range is 0.05 eV wide. Within that stretch it comes nearest at 1.72 eV, where ε is −4.5 + 12i along a, 2.1 + 22i along b and 3.9 + 15i along c."]}, "run_times": {"this_property": ["r²SCAN single point with independent-particle optics (6 atoms, 8×8×8 k-mesh, 107 bands, k·p interpolation between the k-points): 83 s on 4 vCPUs (AMD EPYC)."]}}